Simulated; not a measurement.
{"formula": "Na3VOS3", "space_group": "Cmc2_1", "property": "surface energy and band edges", "of": {"face": "(1 1 0)", "termination": "NaS, with Na at 0.41 Å beneath it as cut"}, "method": {"name": "r²SCAN on a slab, with HSE06 for the band edges that are marked so", "program": "dft", "known_error": "In our tests on ten faces, ionisation energies were on average 0.4 eV off in HSE06 and 0.8 in r²SCAN, and up to 1.1 and 1.7 too low (MgO), and seven faces' affinities 0.3 and 0.4 eV off on average, and up to 0.9 and 1.2; the surface energy is untested."}, "notes": ["The band edges are the crystal's own, and leave out the face's states in the gap.", "The cut breaks 17.8 Na–S (2.82 to 3.19 Å) bonds per nm², for the two new faces together.", "The slab is bare and stoichiometric. A learned potential (PET-OMat) chose its cut and starting positions, from which r²SCAN relaxed it, with its middle held. A reconstruction may have been missed.", "The remaining notes are on the crystal's structure and ground state.", "In our tests on thirteen oxides of pentavalent V, the gap in r²SCAN was from 13% narrower than the measured one to 30% wider, and more often wider."], "values": {"surface_energy_J_per_m2": 0.31, "ionisation_energy_eV": 5.65, "electron_affinity_eV": 3.47, "ionisation_energy_hse06_eV": 6.01, "electron_affinity_hse06_eV": 3.14, "gap_at_face_eV": 1.97, "filled_surface_states_above_valence_top_eV": 0.21, "tensile_surface_stress_averaged_over_directions_N_per_m": 0.1, "outer_atoms_move_out_from_slab_middle_A": {"Na": -0.12, "S": 0.09}}, "structure": {"cell": {"a": 9.652, "b": 11.871, "c": 5.87}, "sites": [["Na", "4a", 0, 0.1186, 0], ["Na", "8b", 0.2065, 0.3794, 0.02], ["V", "4a", 0, 0.2965, 0.419], ["O", "4a", 0, 0.3014, 0.1374], ["S", "4a", 0, 0.1187, 0.5158], ["S", "8b", 0.1895, 0.376, 0.5344]], "relaxed_in": "r²SCAN", "starting_structure": "a measured one from the Crystallography Open Database", "slab": {"atoms": 48, "thickness_A": 22.5, "surface_cell": {"a": 5.87, "b": 7.65, "gamma": 90.0}}}, "ground_state": {"method": "r²SCAN", "program": "dft", "energy_above_hull_meV_per_atom": 0, "magnetic_order": "none"}, "run_times": {"this_property": ["The learned potential PET-OMat, first guess at the structure, which DFT may not use (16 atoms): 14 s on 4 vCPUs (AMD EPYC).", "The learned potential PET-OMat, screening and relaxations of candidate slabs, 3 runs (at most 128 atoms): from 74 s (1 face) to 7.7 min (12 faces) on 16 vCPUs (AMD EPYC), summing to 11 min.", "r²SCAN relaxation in a fixed cell, 6 runs (cell with vacuum): from 14 s (32 atoms, 6 k-points, 4 steps) to 38 s (80 atoms, 6 k-points, 4 steps) on 16 vCPUs (AMD EPYC), summing to 2.4 min.", "r²SCAN single point, 7 runs: from 16 s (16 atoms, 40 k-points) to 41 s (32 atoms, 12 k-points, cell with vacuum) on 4 vCPUs (AMD EPYC), summing to 3.0 min.", "r²SCAN single point, 5 runs (cell with vacuum): from 15 s (32 atoms, 12 k-points) to 32 s (80 atoms, 8 k-points) on 16 vCPUs (AMD EPYC), summing to 99 s.", "r²SCAN single point with band energies, 3 runs (cell with vacuum): from 37 s (48 atoms, 12 k-points, bands at 22 k-points) to 72 s (80 atoms, 8 k-points, bands at 18 k-points) on 16 vCPUs (AMD EPYC), summing to 2.5 min.", "r²SCAN single point with band energies (16 atoms, 36 k-points, bands at 1 k-point): 14 s on 4 vCPUs (AMD EPYC).", "HSE06 single point with band energies (16 atoms, 36 k-points, bands at 1 k-point): 22 s on 16 vCPUs (AMD EPYC).", "HSE06 single point, 3 runs (6 k-points, cell with vacuum): from 40 s (32 atoms) to 1.7 min (48 atoms) on 16 vCPUs (AMD EPYC), summing to 3.2 min.", "Together these used 5.8 vCPU-hours.", "These runs were for 3 cuts of its faces together."]}}